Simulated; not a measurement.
{"formula": "EuMg2Cu9", "space_group": "P6_3/mmc", "property": "Mössbauer parameters", "of": {"nucleus": "151Eu"}, "method": {"name": "r²SCAN", "program": "dft", "known_error": "In our tests its isomer shifts missed 26 measured ones by 1.3 mm/s on average, of a range of 14."}, "notes": ["The parameters are for atoms at rest. Velocities are for the γ ray of 21.54 keV. The coupling is eQVzz, for the ground level's tabulated quadrupole moment Q of +903 mb (Stone, IAEA, INDC(NDS)-0833, 2021).", "The isomer shift is against EuF₃, from the density at the nucleus by a straight line that is fitted to the measured shifts of 26 sites. It spreads the shifts of Eu(II) about half as widely again as they are measured. For Eu(III) it has held only in oxides and a fluoride. Beside Cl and Br, r²SCAN left that ion partly divalent, and its shift 4 mm/s too low. We haven't compared this nucleus's calculated couplings with measured ones.", "Spin–orbit coupling is left out, which can move the gradients at and beside Eu. In our tests it moved some heavy elements' by next to nothing, and Bi's in Bi₂Se₃ by over half.", "The gradients are those of the magnetic state, whose order, uneven filling of the orbitals or slight distortion can give a site a gradient or an asymmetry that the structure's symmetry forbids.", "In a metal, Eu that is really trivalent or of intermediate valence can come out too nearly divalent, with a shift that is several mm/s too low.", "The remaining notes are on the crystal's structure and ground state.", "r²SCAN puts Eu's filled 4f levels too high, which narrows the gap of a compound of divalent Eu or closes it, and its volume can be 5% too small. It also binds trivalent Eu too weakly, by about 0.6 eV for each Eu atom beyond its usual error, in our test against measurement.", "r²SCAN can choose the wrong magnetic order in a metal."], "caution": "The crystal's structure or ground state is in some doubt; see the notes after the results.", "structure": {"cell": {"a": 5.018, "c": 15.992}, "sites": [["Eu", "2c", "1/3", "2/3", 0.25], ["Mg", "4f", "1/3", "2/3", 0.0315], ["Cu", "2a", 0, 0, 0], ["Cu", "2b", 0, 0, 0.25], ["Cu", "2d", "1/3", "2/3", 0.75], ["Cu", "12k", 0.168, 0.336, 0.6225]], "relaxed_in": "r²SCAN", "starting_structure": "a calculated one from the Materials Project"}, "values": {"sites": {"Eu": {"isomer_shift_mm_per_s": -5.0, "quadrupole_coupling_mm_per_s": 7.36, "Vzz_1e21_V_per_m2": 5.86, "asymmetry": 0, "Vzz_axis": "along c"}}}, "ground_state": {"method": "r²SCAN", "program": "dft", "energy_above_hull_meV_per_atom": 0, "magnetic_order": "antiferromagnetic", "kind_of_order_is_decided_in_this_method": false}, "notes_on_the_results": {"notes": ["No hyperfine field is given, since in our tests at Eu and Gd its contact part was 3 to 8 times the whole measured field.", "The remaining notes are on the crystal's structure and ground state.", "The magnetic order is undecided, since the lowest states are too close to rank with confidence."]}, "run_times": {"this_property": ["r²SCAN single point with electric field gradients, 2 runs (24 atoms, spin-polarised): 2.5 min (400 k-points) and 4.3 min (676 k-points) on 16 vCPUs (Intel Xeon)."]}}